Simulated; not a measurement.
{"formula": "AgHgF3", "space_group": "R3c", "property": "orbital make-up of the electronic states", "method": {"name": "r²SCAN, with Löwdin's projections of the states", "program": "our DFT code", "known_error": "In our tests on 61 crystals, our DFT code and VASP agreed within 0.05 eV on a centre and 1 point on a share nine times in ten, but another choice of orbitals often changes a share by 10 to 60% of itself, and typically moves a centre by 0.1 eV, or by 0.3 for an early metal's d and 0.7 for a metal's p."}, "notes": ["Our DFT code projects the states on free atoms' orbitals, made orthogonal by Löwdin's method, and our own script averages over energy, so counts and shares are approximate.", "A shell's centre is the mean energy of the middle 80% of its filled states, over all its element's atoms, and its marks are the means around their 10% and 90% points. Its count includes its share of the bonds, so a formally empty shell has one too.", "What a shell has below the lowest energy that is counted, as in the 2s bands of N, O and F, is left out, so its count can be short.", "Energies are from the valence-band top, and states are counted down to −12 eV, or −17 for Hg 5d. A shell may have gaps between its marks, so its centre is a mean and needn't be a level. Weight in a distant band can pull a mark far out, and the centre too.", "The shares of the highest filled and the lowest empty state are means over any states that are degenerate with them. Those within 0.3 eV can differ, since a flatter band nearby can outweigh that state.", "These states are calculated without spin–orbit coupling, which would split Hg 5d.", "The remaining notes are on the crystal's structure and ground state.", "The ground state's two gaps alone don't show whether spin–orbit coupling has inverted the bands.", "r²SCAN puts Cu's and Ag's filled d levels too high, so such a compound's gap is typically 1 to 2 eV too narrow, and can close.", "With spin–orbit coupling a gap in r²SCAN is usually too narrow, unless the bands are inverted, so it needn't be nearer the real one than the gap without."], "caution": "Some of these results are doubtful; see the notes after them.", "structure": {"cell": {"a": 6.272, "c": 12.811}, "sites": [["Ag", "6a", 0, 0, 0], ["Hg", "6a", 0, 0, 0.2695], ["F", "18b", 0.0557, 0.3738, 0.3126]], "relaxed_in": "r²SCAN", "starting_structure": "a calculated one, made by putting other elements into a structure from the Materials Project or the Crystallography Open Database and relaxing it with the learned potential PET-OMat"}, "values": {"filled_shells": {"Ag 4d": {"electrons_per_atom": 9.9, "centre_eV": -0.83, "lower_mark_eV": -2.9, "upper_mark_eV": -0.1}, "Hg 5d": {"electrons_per_atom": 9.9, "centre_eV": -4.84, "lower_mark_eV": -6.1, "upper_mark_eV": -2.2}, "F 2p": {"electrons_per_atom": 5.7, "centre_eV": -3.41, "lower_mark_eV": -5.7, "upper_mark_eV": -1.2}}, "shares_within_0.3_eV_of_the_valence_band_top_percent": {"Ag 4d": 76, "F 2p": 22, "Hg 5d": 1, "the rest": 1}, "shares_within_0.3_eV_of_the_conduction_band_bottom_percent": {"Ag 4d": 11, "F 2p": 10, "Hg 5d": 1, "the rest": 78}, "shares_of_the_highest_filled_state_percent": {"Ag 4d": 70, "F 2p": 27, "Hg 5d": 3, "the rest": 1}, "shares_of_the_lowest_empty_state_percent": {"Ag 4d": 15, "F 2p": 5, "Hg 5d": 1, "the rest": 79}}, "ground_state": {"method": "r²SCAN", "program": "our DFT code", "energy_above_hull_meV_per_atom": 36, "magnetic_order": "none"}, "notes_on_the_results": {"notes": ["The rest of the states lies in shells that aren't named, such as most elements' outer s, or in no orbital, as between the atoms. At the conduction-band bottom it is so large that the named shells are a poor description. Most metals' empty p shells aren't projected on, so their neighbours' counts and shares take in part of that weight.", "The remaining notes are on the crystal's structure and ground state.", "The crystal's relaxation moved far from the starting structure."]}, "run_times": {"this_property": ["Our DFT code, r²SCAN single point with density of states (10 atoms, 6×6×6 k-mesh, 11×11×11 k-mesh for the density of states): 23 s on 16 vCPUs (Intel Xeon)."]}}